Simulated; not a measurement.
{"title": "Diffusion of N through VC, as an interstitial", "series": ["Light impurities in VC, between the sites", "N in conducting carbides, between the sites"], "method": "Plane-wave PAW DFT in VASP 6.6.1, in a neutral periodic cell of the ideal crystal, of fixed size, with no spin–orbit coupling. The supercells have no spin, though PBEsol tested the guest's main structures for a moment. The learned potentials PET-OMat-S 1.0 and PET-MAD-S 1.6 proposed structures and shaped the optimiser's steps, and give none of the values. r²SCAN relaxed them with quicker settings: a coarse 2×2×2 k-mesh, a smearing of 0.2 eV, a cutoff of 400 eV, and softer PAW datasets, some with fewer semicore shells. Those also gave the guest's force constants, by central differences with the host held still. Its final energies are single points at 500 eV, with the recommended or harder datasets, on a 5×5×5 mesh in the coarse mesh's density (Harris's energy), extrapolated from a smearing of 0.1 eV to none. For those each structure was given any symmetry that it had within 0.1 Å, and stretched to those datasets' lattice, which was relaxed at 800 eV. r²SCAN+rVV10, PBEsol and RPBE gave single points at those structures on the coarse mesh, stretched to each one's own lattice (for r²SCAN+rVV10 only to first order, by the pressure), and take r²SCAN's correction for the mesh and its force constants. Each relaxed its own gases and elements.", "search": "Between them the potentials found 28 forms and tried 225 paths. r²SCAN's runs on those that could matter numbered 53 for single points, 2 for relaxations and 4 for searches for saddles. Each new saddle that converged was followed down to its ends. Twenty random cases were searched again, harder and from another seed but with the same potentials. They gave no path that was over 0.02 eV (1%) lower. The guest may push out a host atom that stays near, but the crystal has no other defect. In a real film, grain boundaries are often much faster than the lattice.", "definitions": "A migration barrier is the highest saddle of the lowest path found on which the guest can travel without end in those directions, over its lowest form. Directions are on the conventional cell's three axes. The diffusivity is a lone interstitial's, from harmonic transition-state theory for each hop found, summed over the crystal's network of them. It counts only the guest's own vibrations, and leaves out the host's, tunnelling, recrossing, expansion, melting and changes of phase. The theory fails where a barrier is under a few kT, and an error of 0.1 eV is 0.75 decades at 400 °C. The activation energy and D₀ are those of the tangent to ln D against 1/kT. The permeability is the interstitials' steady flux times a film's thickness, with 1 bar of each named gas on one side and no guest on the other. It assumes a dilute solution, surfaces in equilibrium with the gases, and that no compound of the guest forms, so under a reactive gas it's only a coefficient, to be scaled down to the guest's real activity. A relaxation volume is the defect's swelling of the crystal at a fixed shape: the rise in the cell's pressure times its volume, over the bulk modulus for an even scaling of the perfect crystal. A free crystal's can differ much where the crystal is anisotropic or its atoms shift under pressure, and a small one even in sign. The strain energy is roughly what the even swelling would release, and hasn't been taken off.", "known_errors": "The main method was set against measurements of B, C, N or O in compounds: 1 of its activation energies was off by 8% (0.17 eV too high). That had too few cases for a verdict. Any other quantity here is unchecked. In tests, a still finer mesh moved barriers by up to 0.04 eV (3%) in eight cases, harder datasets at 600 eV by up to 0.01 eV (1%) in six, and a self-consistent density by as much in five. The fine mesh's own correction can be 0.2 eV (about 10%), so the path that the coarse one chose may not be quite the lowest. The cell's size wasn't tested. Relaxation volumes come from the coarse mesh, and were up to 12% off for five interstitials, and probably about 20% for copper's vacancy, though one doubtful test gave 50%. A hop that seemed to lie well under the highest had only one single point, which can miss its top.", "doubts": ["In tests with spin in another program, r²SCAN gave this crystal moments, alone or around a vacancy, which are probably an error of that functional. These runs leave them out."], "host": {"name": "VC", "structure": "rock salt", "space_group": "Fm-3m (225)", "r²SCAN lattice constants, Å": [4.147, 4.147, 4.147], "r²SCAN bulk modulus, under a uniform stretch with no relaxation, GPa": 322, "supercell": "128 sites, about 12 Å or more from their images", "formation energy, eV per atom": {"r²SCAN": -0.58, "r²SCAN+rVV10": -0.59, "PBEsol": -0.53, "RPBE": -0.48}, "r²SCAN mean Bader charges, e": {"V": 1.58, "C": -1.58}}, "traps": "In r²SCAN, the C vacancy binds this guest by 3.28 eV. In r²SCAN, the V vacancy binds this guest by 3.67 eV. That vacancy isn't a plain one: when alone a host atom leaves its site, and with the guest a host atom leaves its site. With vacancies in equilibrium, r²SCAN has at most about 10^-27 of the guests as interstitials at 400 °C. So a measured diffusivity would be that much lower, unless the guest moves faster with vacancies, which wasn't calculated. Such traps lower the effective diffusivity, but not the steady permeation by interstitials.", "values": {"migration barrier in all three dimensions, eV": {"static": {"r²SCAN": 2.28, "r²SCAN+rVV10": 2.3, "PBEsol": 2.36, "RPBE": 2.19}, "with zero-point energies": {"r²SCAN": 2.27, "r²SCAN+rVV10": 2.29, "PBEsol": 2.35, "RPBE": 2.18}}, "agreement": "r²SCAN, r²SCAN+rVV10, PBEsol and RPBE put the lowest static barrier from 2.19 to 2.36 eV, a spread of 7% of r²SCAN's value.", "diffusivity": {"log₁₀ D, with D in m²/s": {"100 °C": {"r²SCAN": -38.2, "r²SCAN+rVV10": -38.4, "PBEsol": -39.1, "RPBE": -36.9}, "400 °C": {"r²SCAN": -24.4, "r²SCAN+rVV10": -24.6, "PBEsol": -24.9, "RPBE": -23.7}, "800 °C": {"r²SCAN": -18.1, "r²SCAN+rVV10": -18.1, "PBEsol": -18.4, "RPBE": -17.6}}, "activation energy at 400 °C, eV": {"r²SCAN": 2.28, "r²SCAN+rVV10": 2.3, "PBEsol": 2.35, "RPBE": 2.18}, "log₁₀ D₀ at 400 °C, with D₀ in m²/s": {"r²SCAN": -7.4, "r²SCAN+rVV10": -7.4, "PBEsol": -7.3, "RPBE": -7.4}}, "log₁₀ of the permeability, in atoms m⁻¹ s⁻¹": {"under N₂": {"100 °C": {"r²SCAN": -47.2, "r²SCAN+rVV10": -46.1, "PBEsol": -43.1, "RPBE": -48.7}, "400 °C": {"r²SCAN": -17.9, "r²SCAN+rVV10": -17.3, "PBEsol": -15.7, "RPBE": -18.8}, "800 °C": {"r²SCAN": -4.3, "r²SCAN+rVV10": -3.9, "PBEsol": -2.9, "RPBE": -4.9}}, "under NH₃ and H₂": {"100 °C": {"r²SCAN": -50.4, "r²SCAN+rVV10": -49.4, "PBEsol": -49.7, "RPBE": -49.8}, "400 °C": {"r²SCAN": -17.2, "r²SCAN+rVV10": -16.6, "PBEsol": -16.8, "RPBE": -16.8}, "800 °C": {"r²SCAN": -1.6, "r²SCAN+rVV10": -1.2, "PBEsol": -1.3, "RPBE": -1.4}}}}, "the lowest form, in r²SCAN": {"form": "The guest is on a site of C, 0.12 Å from its centre. An atom of C (3.2 Å from the guest) lies off the sites, or shares one.", "guest's nearest atoms' distances, Å": {"V": [1.87, 1.96, 2.16, 2.16, 2.17, 2.17]}, "guest's Bader charge, e": -1.55, "guest's Bader volume, Å³": 9.8, "quanta of the guest's vibrations, meV": [57, 58, 86], "relaxation volume, Å³": 7.3, "strain energy of the fixed cell, eV": 0.05, "atoms around the guest (x y z from it, Å)": "V -0.25 0.25 -1.83; V 0.04 -0.04 1.96; V -2.16 -0.03 -0.05; V 0.03 2.16 -0.05; V 0.05 -2.17 -0.09; V 2.17 -0.05 -0.09; C 0.04 2.04 1.99; C -2.04 -0.04 1.99; C 2.12 -0.04 1.97; C 0.04 -2.12 1.97; C -2.06 2.06 -0.08; C 2.11 2.03 -0.11; C -2.03 -2.11 -0.11; C 0.09 -1.94 -2.24; C 1.94 -0.09 -2.24; C 2.12 -2.12 -0.11; C -2.13 0.00 -2.15; C 0.00 2.13 -2.15; C 0.82 -0.82 -2.96; V -2.04 2.04 1.97"}, "the highest saddle for travel in all three dimensions, in r²SCAN": {"on a hop in which": "the guest moves 0.58 Å", "form": "The guest lies 1.26 Å from the nearest site, which is one of C.", "guest's nearest atoms' distances, Å": {"C": [1.34, 1.61]}, "guest's Bader charge, e": -1.34, "guest's Bader volume, Å³": 7.0, "quanta of the guest's vibrations across the path, meV": [90, 91], "relaxation volume, Å³": 10.0, "strain energy of the fixed cell, eV": 0.09, "atoms around the guest (x y z from it, Å)": "C 0.84 -0.84 -0.62; C -1.10 1.10 -0.44; V -1.51 -1.02 -0.56; V 1.02 1.51 -0.56; V 0.77 -0.77 1.66; C 0.87 1.33 1.69; C -1.33 -0.87 1.69; V -1.32 1.32 1.78; V 0.91 -0.91 -2.67; C -1.25 -0.86 -2.55; C 0.86 1.25 -2.55; V -1.22 1.22 -2.56; V 0.86 -2.96 -0.48; V 2.96 -0.86 -0.48; C 2.96 1.27 -0.48; C -1.27 -2.96 -0.48; C 2.89 -0.82 1.60; C 0.82 -2.89 1.60"}, "path": {"about": "These hops can be repeated without end, with any steps between forms that differ by under 0.35 Å, which are taken to have no barrier and aren't listed. Energies here are r²SCAN's with the quicker settings, which can be 0.1 eV or more off, over form A, which is the lowest. A form with no energy wasn't fully relaxed in DFT, and its shape may be a learned potential's.", "forms": {"A": {"energy, eV": 0.0, "form": "The guest is on a site of C, 0.12 Å from its centre. An atom of C (3.2 Å from the guest) lies off the sites, or shares one.", "guest's nearest atoms' distances, Å": {"V": [1.87, 1.96, 2.16, 2.16, 2.17, 2.17]}}, "B": {"energy, eV": null, "form": "The guest is on a site of C, 0.0 Å from its centre. An atom of C (3.4 Å from the guest) lies off the sites, or shares one.", "guest's nearest atoms' distances, Å": {"V": [2.03, 2.09, 2.1, 2.1, 2.11, 2.11]}}, "C": {"energy, eV": 0.06, "form": "The guest is on a site of C, 0.17 Å from its centre. An atom of C (2.4 Å from the guest) lies off the sites, or shares one.", "guest's nearest atoms' distances, Å": {"V": [2.03, 2.03, 2.03, 2.24, 2.24, 2.24], "C": [2.39]}}, "D": {"energy, eV": null, "form": "The guest is on a site of C, 0.23 Å from its centre. An atom of C (1.5 Å from the guest) lies off the sites, or shares one.", "guest's nearest atoms' distances, Å": {"C": [1.46]}}, "E": {"energy, eV": null, "form": "The guest is on a site of C, 0.66 Å from its centre. Site with no atom of its own within 0.7 Å: C (0.7 Å from the guest). An atom of C (1.3 Å from the guest) lies off the sites, or shares one.", "guest's nearest atoms' distances, Å": {"C": [1.26]}}, "F": {"energy, eV": null, "form": "The guest lies 0.88 Å from the nearest site, which is one of C. Site with no atom of its own within 0.7 Å: C (0.9 Å from the guest). An atom of C (1.2 Å from the guest) lies off the sites, or shares one.", "guest's nearest atoms' distances, Å": {"C": [1.25]}}, "G": {"energy, eV": null, "form": "The guest lies 0.93 Å from the nearest site, which is one of C.", "guest's nearest atoms' distances, Å": {"C": [1.27]}}, "H": {"energy, eV": null, "form": "The guest lies 1.41 Å from the nearest site, which is one of C.", "guest's nearest atoms' distances, Å": {"C": [1.39, 1.43]}}}, "hops": [{"from": "A", "to": "B", "top, eV": null, "note": "No saddle was shown to join these forms. The path is a learned potential's or a straight one, which DFT checked only by single points."}, {"from": "B", "to": "C", "top, eV": null, "note": "No saddle was shown to join these forms. The path is a learned potential's or a straight one, which DFT checked only by single points."}, {"from": "C", "to": "D", "top, eV": null, "note": "No saddle was shown to join these forms. The path is a learned potential's or a straight one, which DFT checked only by single points."}, {"from": "D", "to": "E", "top, eV": null, "note": "No saddle was shown to join these forms. The path is a learned potential's or a straight one, which DFT checked only by single points."}, {"from": "E", "to": "F", "top, eV": null, "note": "No saddle was shown to join these forms. The path is a learned potential's or a straight one, which DFT checked only by single points."}, {"from": "G", "to": "H", "in which": "the guest moves 0.58 Å", "top, eV": 2.29}, {"from": "H", "to": "G", "in which": "the guest moves 0.58 Å", "top, eV": 2.29}, {"from": "F", "to": "E", "top, eV": null, "note": "No saddle was shown to join these forms. The path is a learned potential's or a straight one, which DFT checked only by single points."}, {"from": "E", "to": "D", "top, eV": null, "note": "No saddle was shown to join these forms. The path is a learned potential's or a straight one, which DFT checked only by single points."}, {"from": "D", "to": "C", "top, eV": null, "note": "No saddle was shown to join these forms. The path is a learned potential's or a straight one, which DFT checked only by single points."}, {"from": "C", "to": "B", "top, eV": null, "note": "No saddle was shown to join these forms. The path is a learned potential's or a straight one, which DFT checked only by single points."}, {"from": "B", "to": "A", "top, eV": null, "note": "No saddle was shown to join these forms. The path is a learned potential's or a straight one, which DFT checked only by single points."}]}, "run_times": ["a perfect crystal, relaxed in r²SCAN in VASP, 4 runs (1 to 2 atoms): 64 to 152 s each on 32 vCPUs (AMD EPYC, Intel Xeon).", "a perfect crystal, relaxed in PBEsol in VASP, 3 runs (1 to 2 atoms): 40 to 49 s each on 32 vCPUs (AMD EPYC).", "a perfect crystal, relaxed in RPBE in VASP, 3 runs (1 to 2 atoms): 35 to 57 s each on 32 vCPUs (AMD EPYC, Intel Xeon).", "a perfect crystal, relaxed in r²SCAN+rVV10 in VASP, 3 runs (1 to 2 atoms): 68 to 111 s each on 32 vCPUs (AMD EPYC).", "a reference gas, relaxed in r²SCAN in VASP, with its vibrations, 3 runs (2 to 4 atoms): 197 to 542 s each on 16 vCPUs (AMD EPYC).", "a reference gas, relaxed in PBEsol in VASP, with its vibrations, 3 runs (2 to 4 atoms): 131 to 211 s each on 16 vCPUs (AMD EPYC).", "a reference gas, relaxed in RPBE in VASP, with its vibrations, 3 runs (2 to 4 atoms): 90 to 210 s each on 16 vCPUs (AMD EPYC).", "a reference gas, relaxed in r²SCAN+rVV10 in VASP, with its vibrations, 3 runs (2 to 4 atoms): 550 to 1,448 s each on 16 vCPUs (AMD EPYC).", "single points in r²SCAN and r²SCAN+rVV10 in VASP, with Bader charges by critic2, and r²SCAN's levels on the fine mesh, 4 runs (128 to 129 atoms): 6,178 to 6,700 s each on 32 vCPUs (AMD EPYC, Intel Xeon).", "a PBEsol single point in VASP, on the coarse mesh, 4 runs (128 to 129 atoms): 751 to 1,631 s each on 16 vCPUs (AMD EPYC, Intel Xeon).", "a RPBE single point in VASP, on the coarse mesh, 4 runs (128 to 129 atoms): 1,016 to 1,600 s each on 16 vCPUs (AMD EPYC, Intel Xeon).", "a search for forms and paths with the learned potential PET-OMat-S 1.0, which only proposes structures (129 atoms): 4,030 s on 8 vCPUs (Intel Xeon).", "a search for forms and paths with the learned potential PET-MAD-S 1.6, which only proposes structures (129 atoms): 5,447 s on 8 vCPUs (Intel Xeon).", "the choice of the next runs, with any further paths from the learned potential PET-OMat-S 1.0, 12 runs: 4 to 40 s each on 4 vCPUs (AMD EPYC, Intel Xeon).", "a r²SCAN single point in VASP, to screen a proposed structure, 53 runs (129 atoms): 673 to 2,797 s each on 16 vCPUs (AMD EPYC, Intel Xeon).", "a r²SCAN relaxation in VASP, with the guest's force constants, 2 runs (129 atoms): 2,639 to 3,029 s each on 32 vCPUs (AMD EPYC, Intel Xeon).", "a r²SCAN search for a saddle in VASP, with the guest's force constants and a descent to its ends, 3 runs (129 atoms): 8,693 to 11,759 s each on 32 vCPUs (AMD EPYC).", "a r²SCAN search for a saddle in VASP, from an elastic band, with the guest's force constants and a descent to its ends (129 atoms): 20,658 s on 32 vCPUs (AMD EPYC).", "PBEsol single points in VASP, with and without spin, 2 runs (129 atoms): 2,747 to 2,824 s each on 16 vCPUs (AMD EPYC)."]}